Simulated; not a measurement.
{"formula": "OsSe2", "space_group": "C2/m", "property": "Mössbauer parameters", "of": {"nucleus": "189Os"}, "method": {"name": "r²SCAN+rVV10", "program": "dft", "known_error": "These runs use's own PAW data, which differ from the ground state's."}, "notes": ["The parameters are for atoms at rest. Velocities are for the γ ray of 36.2 keV. The coupling is eQVzz, for the ground level's tabulated quadrupole moment Q of +860 mb (Stone, IAEA, INDC(NDS)-0833, 2021).", "The isomer shift is against a source of ¹⁸⁹Ir, from the density at the nucleus by a straight line that is fitted to the measured shifts of 5 sites. So few sites, none of them in an alloy, make the known error itself unsure, and three of them are complex ions, which we calculated in salts of our own choice. We haven't compared this nucleus's calculated couplings with measured ones.", "Spin–orbit coupling is left out, which can move the gradients at and beside Os. In our tests it moved some heavy elements' by next to nothing, and Bi's in Bi₂Se₃ by over half.", "The remaining notes are on the crystal's structure and ground state.", "With spin–orbit coupling a gap in r²SCAN+rVV10 is usually too narrow, so it needn't be nearer the real one than the gap without."], "caution": "The crystal's structure or ground state is in some doubt; see the notes after the results.", "values": {"sites": {"Os": {"isomer_shift_mm_per_s": 0.55, "quadrupole_coupling_mm_per_s": 13.04, "Vzz_1e21_V_per_m2": 18.3, "asymmetry": 0.05, "Vzz_axis": "towards a neighbouring Se"}}}, "structure": {"cell": {"a": 12.427, "b": 3.634, "c": 5.712, "beta": 102.47}, "sites": [["Os", "4i", 0.2479, 0, 0.3019], ["Se", "4i", 0.1489, 0, 0.8581], ["Se", "4i", 0.3867, 0, 0.662]], "relaxed_in": "r²SCAN+rVV10", "starting_structure": "a calculated one from the Alexandria database"}, "ground_state": {"method": "r²SCAN+rVV10", "program": "dft", "energy_above_hull_meV_per_atom": 66, "magnetic_order": "none"}, "notes_on_the_results": {"notes": ["By Löwdin's projections in the DFT code, Os's d orbitals hold 6.93 electrons, and dxy + dx²−y² − (dxz + dyz)/2 − dz² is +0.36, with z along the axis of Vzz. These counts move charge from anions to cations, so they compare only between sites with like neighbours, and to about 0.03 electron. A positive imbalance makes Vzz more positive, but uneven p orbitals, which aren't counted, often outweigh it.", "The remaining notes are on the crystal's structure and ground state.", "The crystal lies 66 meV per atom above another structure of this formula, a measured one (COD 9012407) in space group Pa-3.", "At its size, the gap in r²SCAN+rVV10 is typically 20 to 40% too narrow, by our tests, and can be under half the real one."]}, "run_times": {"this_property": ["r²SCAN+rVV10 single point with electric field gradients (6 atoms, 360 k-points): 17 s on 4 vCPUs (Intel Xeon).", "r²SCAN+rVV10 single point (6 atoms, 360 k-points): 21 s on 4 vCPUs (Intel Xeon).", "Together these used 2.5 vCPU-minutes."]}}